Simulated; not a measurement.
{"formula": "InNpO4", "space_group": "Cmmm", "property": "band gap", "method": {"name": "HSE06, without phonons or spin–orbit coupling", "program": "dft", "known_error": "We have no test on such magnets, and in our tests on four magnetic dioxides of actinides HSE06 missed the measured gap by 0.3 eV on average."}, "notes": ["Whether the gap is direct is judged in the zone of the magnetic cell, which is twice as large as the crystal's primitive cell and folds its bands.", "Spin–orbit coupling, which is left out, splits a partly filled f shell, and may change this gap markedly.", "The remaining notes are on the crystal's structure and ground state.", "A partly filled 5f shell has several states in r²SCAN, and a calculation can end in one that is up to 0.1 eV per atom above the lowest, with another gap and another ranking of the magnetic orders.", "The ground state's moments on neptunium are the spins alone, without the orbital moments that spin–orbit coupling brings. The real moments on neptunium, and their order, may be quite different, or they may vanish.", "r²SCAN puts the filled 5f levels of neptunium too high and the empty ones too low, so the real gap may be much wider than r²SCAN's, as it was by 1.5 to 2 eV in our tests of three dioxides.", "r²SCAN can choose the wrong magnetic order, or give one to a crystal that really has none."], "caution": "The crystal's structure or ground state is in some doubt; see the notes after the results.", "values": {"band_gap_eV": 3.12, "gap_type": "indirect", "least_direct_gap_eV": 3.17, "band_gap_with_spin_orbit_eV": null}, "structure": {"cell": {"a": 6.832, "b": 6.907, "c": 3.492}, "sites": [["In", "2a", 0, 0, 0], ["Np", "2c", 0.5, 0, 0.5], ["O", "4h", 0.1994, 0, 0.5], ["O", "4i", 0, 0.3074, 0]], "relaxed_in": "r²SCAN", "starting_structure": "a calculated one from the Alexandria database"}, "ground_state": {"method": "r²SCAN", "program": "dft", "energy_above_hull_meV_per_atom": 37, "band_gap_eV": 0.89, "band_gap_with_spin_orbit_eV": 0.83, "magnetic_order": "antiferromagnetic"}, "notes_on_the_results": {"notes": ["HSE06 with spin–orbit coupling isn't set up here for magnets. The change that the coupling makes in r²SCAN would leave a gap of 3.06 eV, but what it does to this partly filled shell there needn't hold in HSE06.", "The remaining notes are on the crystal's structure and ground state.", "In its magnetic order, a distortion strains the crystal by up to 0.7% and shifts atoms by up to 0.07 Å, which is averaged out in the structure that is given."]}, "run_times": {"this_property": ["HSE06 single point with band energies, 2 runs (12 atoms, 50 k-points, bands at 8 k-points, spin-polarised): 4.0 to 5.6 min each on 16 vCPUs.", "PBEsol+U single point, 2 runs (12 atoms, 18 k-points, spin-polarised): 9 to 17 s each on 4 vCPUs (Intel Xeon).", "PBEsol+U search for the lowest filling of the orbitals (12 atoms, 18 k-points, spin-polarised, light settings): 80 s on 4 vCPUs (Intel Xeon).", "Together these used 2.7 vCPU-hours."]}}